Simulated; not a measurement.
{"material": "amorphous C₃₂Si₂₉N₂₆H₁₃ at 2.337 g/cm³", "nominal_atomic_percent": {"C": 32.0, "H": 13.0, "N": 26.0, "Si": 29.0}, "how_its_cells_were_made": "Learned potentials (NEPs) cooled 6 melts of about 108 atoms (starting temperature 3900 to 4000 K) at 8.5 to 140 K/ps, at the stated density. Of several coolings of each, the amorphous one of lowest energy was annealed by the learned potential PET-MAD. The amorphous ones were 6 from NEP89. VASP, in r²SCAN+rVV10 without spin, then relaxed each glass's atoms at 0 K. Springs hindered gas molecules from forming while it was hot. The density is an input. So fast a quench leaves far more dangling bonds than a real film has, and the composition may really crystallise or unmix.", "cells": 6, "density": {"method": "It's an input.", "g_per_cm3": 2.34}, "pressure": {"method": "The static pressure at that density, in r²SCAN+rVV10 by our DFT code.", "known_error": "It was within 1.5 GPa of VASP's in 19 films. It depends on the quench, and isn't a prediction of a deposited film's stress.", "gpa": -3.7}, "thermal_conductivity": {"method": "Calculated by the harmonic theory of Allen and Feldman, in r²SCAN+rVV10 without spin, by our plane-wave PAW DFT code. That relaxed each cell's atoms again at its volume, to 0.003 eV/Å, and found its force constants by perturbation theory, at 500 eV and the k-point (¼, ¼, ¼). They were interpolated to 4×4×4 wavevectors, with the long-ranged forces of the Born charges. Those forces are left out in cells 1, 3, 4, 5 and 6, where the filled and empty levels at that k-point, which may be a defect's, lie within 0.5 eV, and the levels there are smeared by 0.05 eV. A mode's diffusivity sums its couplings to the others by the heat flux, and we gave that sum's delta function a Gaussian's standard deviation of 1.9 meV, which is four spacings of the lower half of the modes. The modes have Bose–Einstein statistics, and the structure is frozen at every temperature. Anharmonicity, the long free paths of sound waves, any electrons' heat and a film's interfaces are left out.", "known_error": "It failed its check, and can read far too low. For 17 films of silicon nitride, silicon and carbon at room temperature, it gave a median 0.7 of the measured value, and 0.4 to 1.0 for eight in ten. It told them apart no better than one constant does. Hydrogenated silicon came out at a third of the measured value, and a bulk diamond-like carbon at under a tenth. Three carbon films read 0.8 to 1.5 at room temperature, and 0.4 to 0.9 at 100 K.", "numerical_tests": "In tests on ten networks' cells, more k-points moved the value at 300 K by 1% or less, and the Born charges' forces by up to 3%. Twice the atoms raised silicon's by 11%. VASP's force constants, with our own sum, agreed within about 1% in one cell.", "cautions": ["Some of these results are doubtful; see the notes after them."], "at_300_k_w_per_m_k": 1.03, "its_standard_error_over_the_cells": 0.02, "by_cell_at_300_k_w_per_m_k": {"1": 1.09, "2": 1.1, "3": 0.965, "4": 0.989, "5": 1.03, "6": 1.03}, "thermal_diffusivity_at_300_k_mm2_per_s": 0.558, "by_temperature_w_per_m_k": {"100 K": 0.407, "150 K": 0.642, "200 K": 0.818, "250 K": 0.943, "300 K": 1.03, "400 K": 1.15, "500 K": 1.21, "600 K": 1.25}, "notes_on_the_results": {"cautions": ["In every cell, halving or doubling the Gaussian changes the value at 100 K by 10 to 19%."]}}, "minimum_thermal_conductivity": {"method": "Cahill and Pohl's formula, for comparison, with the speeds of sound from Voigt's averages of VASP's r²SCAN+rVV10 elastic constants. For those a learned potential proposed how the ions follow a strain.", "known_error": "For 17 films, the value at 300 K was a median 0.75 of the measured one, and 0.55 to 1.5 for eight in ten. It told them apart no better than one constant does.", "longitudinal_and_transverse_speeds_km_per_s": [9.07, 5.36], "at_300_k_w_per_m_k": 1.5, "at_high_temperature_w_per_m_k": 2.2}, "thermodynamics": {"method": "Our harmonic sums over the same r²SCAN+rVV10 modes of our DFT code, at constant volume.", "known_error": "They weren't checked against measurements. They leave out anharmonicity, expansion, the glass transition and the configurational entropy.", "heat_capacity_j_per_g_k": {"100 K": 0.192, "150 K": 0.362, "200 K": 0.525, "250 K": 0.669, "300 K": 0.794, "400 K": 0.986, "500 K": 1.12, "600 K": 1.21}, "vibrational_entropy_at_300_k_j_per_k_and_mole_of_atoms": 9.35, "zero_point_energy_mev_per_atom": 140.0}, "vibrations": {"method": "Our sums over the same harmonic r²SCAN+rVV10 modes and Allen–Feldman diffusivities of our DFT code, with the cells pooled. A participation ratio is 1 where all atoms share a mode's energy equally.", "known_error": "They weren't checked against measurements. In four cells of various glasses, VASP's wavenumbers agreed within about 5 cm⁻¹ (root mean square). So small a cell describes the lowest band poorly, and overstates a localised mode's participation ratio.", "columns": ["per cent of the modes", "their mean diffusivity in mm²/s", "per cent of the conductivity at 300 K", "their mean participation ratio at Γ", "per cent of the infrared intensity at Γ, by the Born charges of cell 2"], "by_wavenumber_per_cm": {"0 to 200": [7.7, 1.14, 30.1, 0.39, 0.3], "200 to 400": [21.7, 0.673, 43.9, 0.43, 2.9], "400 to 600": [18.8, 0.438, 19.1, 0.39, 14.3], "600 to 800": [16.6, 0.192, 5.0, 0.27, 23.1], "800 to 1000": [15.6, 0.111, 1.7, 0.16, 41.2], "1000 to 1200": [6.8, 0.036, 0.1, 0.07, 11.9], "1200 to 1400": [4.3, 0.012, 0.0, 0.05, 2.9], "1400 to 1600": [3.2, 0.009, 0.0, 0.04, 2.5], "1600 to 1800": [0.5, 0.001, 0.0, 0.03, 0.2], "1800 to 2000": [0.3, 0.0, 0.0, 0.02, 0.0], "2000 to 2200": [0.3, 0.0, 0.0, 0.02, 0.0], "2200 to 2400": [0.2, 0.0, 0.0, 0.01, 0.0], "2800 to 3000": [0.9, 0.0, 0.0, 0.01, 0.0], "3000 to 3200": [2.7, 0.002, 0.0, 0.02, 0.2], "3200 to 3400": [0.3, 0.0, 0.0, 0.01, 0.4], "3400 to 3600": [0.2, 0.0, 0.0, 0.01, 0.0]}}, "run_times": ["r²SCAN+rVV10 relaxation, perturbation theory and Allen–Feldman sums in our DFT code, 5 runs (107 to 109 atoms): 449 to 641 s each on 16 vCPUs (AMD EPYC).", "r²SCAN+rVV10 relaxation, perturbation theory with a field and Allen–Feldman sums in our DFT code (107 atoms): 586 s on 16 vCPUs (AMD EPYC)."]}